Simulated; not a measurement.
{"formula": "Sr2MnScSe5", "space_group": "Cmc2_1", "property": "Bader charges", "method": {"name": "r²SCAN+rVV10, with Bader's analysis of the density", "program": "our DFT code", "known_error": "In our tests on over 100 crystals, our DFT code's and VASP's mean charges of an element differed by 0.01 e in the median, and by about 0.3 e at most, in perchlorates, where our DFT code's match a calculation with all the electrons."}, "notes": ["Sites are numbered by element in the order of the structure's list, and are given only where an element's atoms differ by 0.05 e or more.", "A Bader charge is not an oxidation state: in a salt it's usually smaller, and in an alloy it also counts how the atoms share the space.", "Our own script averages the atoms' charges, and gives any maximum of the density on a bond between two like atoms of a non-metal or metalloid to those atoms.", "Electrons between the atoms, as in an electride, count as an atom's unless the density has a maximum there.", "The remaining notes are on the crystal's structure and ground state.", "Without a U, r²SCAN+rVV10 can turn an insulating sulfide or selenide with moments into a metal, as r²SCAN did GaV₄S₈ in our tests, though most such metals had no gap in HSE06 either.", "r²SCAN+rVV10 can give a metal moments that are too large, or that the real one lacks, and can choose the wrong order."], "values": {"mean_charges_e": {"Sr": 1.52, "Mn": 1.08, "Sc": 1.8, "Se": -1.18}, "charges_of_unlike_sites_e": {"Se1": -0.97, "Se2": -1.29, "Se3": -1.21, "Se4": -1.33, "Se5": -1.12}, "mean_basin_volumes_Å3": {"Sr": 19.0, "Mn": 13.2, "Sc": 11.0, "Se": 33.3}}, "structure": {"cell": {"a": 4.048, "b": 17.907, "c": 12.622}, "sites": [["Sr", "4a", 0, 0.1274, 0], ["Sr", "4a", 0, 0.1208, 0.3633], ["Mn", "4a", 0, 0.4419, 0.1121], ["Sc", "4a", 0, 0.2054, 0.7021], ["Se", "4a", 0, 0.0461, 0.7177], ["Se", "4a", 0, 0.2954, 0.3432], ["Se", "4a", 0, 0.3106, 0.0509], ["Se", "4a", 0, 0.3507, 0.683], ["Se", "4a", 0, 0.5006, 0.943]], "relaxed_in": "r²SCAN+rVV10", "starting_structure": "a calculated one from the Alexandria database"}, "ground_state": {"method": "r²SCAN+rVV10", "program": "our DFT code", "energy_above_hull_meV_per_atom": 58, "magnetic_order": "ferromagnetic"}, "run_times": {"this_property": ["Our DFT code, r²SCAN+rVV10 single point with Bader charges (18 atoms, 192 k-points, spin-polarised): 2.9 min on 16 vCPUs (AMD EPYC)."]}}